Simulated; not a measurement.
{"material": "amorphous Hf₅₄Al₃₅Mg₁₁ oxide", "family": "amorphous high-κ oxides", "design": {"base": "Hf", "second": "Al", "second_percent": 35, "third": "Mg", "third_percent": 11, "fourth": null, "fourth_percent": 0, "nitrogen": 0}, "nominal_atomic_percent": {"Al": 12.89, "Hf": 19.89, "Mg": 4.05, "O": 63.17}, "method": "The learned potential PET-MAD-S 1.6 cooled 6 melts of about 100 atoms (starting temperature 3900 to 4300 K) at 86 to 96 K/ps, with its pressure corrected to DFT's, to 45% of their starting temperature, and then to 300 K in a few ps. r²SCAN+rVV10 then relaxed each glass's atoms and volume at 0 K. Springs kept the hot anions from pairing. So fast a quench leaves more disorder than a real glass has, and the composition may really crystallise or unmix. VASP then calculated the cells in r²SCAN+rVV10 at one k-point, without spin. A cell counts as relaxed if no force is over 0.15 eV/Å. A learned potential proposes how the ions follow a strain or a field, and directions in which it slides are pinned. That can leave one cell's modulus a fifth too high. The moduli are Voigt's averages, an upper bound. Neighbours are counted within 1.32 times the cation's usual distance to its three nearest anions, and their means are over the cations. The mean bond length averages each kind of bond's median. The formation energy is from the elements' crystals and molecules, whose runs had their own cutoff and k-meshes, with no correction. The electrons' responses are plain r²SCAN's. The spectrum is of independent electrons on a finer mesh, with the empty bands raised by HSE06's shift. Tauc's line is fitted where α is 30,000 to 200,000 per cm, and no gap is given where it ends well below the cells' lowest transitions. The index is at 633 nm, from ε∞ in a finite field, with that spectrum's dispersion.", "check_against_measurements": {"summary": "Against measurements on dense films and bulk glasses of oxides and oxynitrides, this method's mean error, and its root-mean-square error in a change, were: density 1% low and 5% (45 cases); Young's modulus 18% low and 21% (29 cases); index 1% high and 3% (34 cases); dielectric constant κ 3% low and 37% (76 cases); Tauc gap 13% low and 23% (31 cases, and 1 with no value). Over amorphous materials of all sorts, they were 1% high and 2% for 50 bond lengths, and 1% high and 13% for 53 coordination numbers. No formation energy or thermal conductivity was compared.", "properties": {"density": {"bar": "met", "least_change_taken_as_resolved": "12%"}, "Young's modulus": {"bar": "missed, with an error in a change of 21% (23% among films), against a bar of 11% and 64% for predicting no change", "least_change_taken_as_resolved": "26%"}, "refractive index": {"bar": "missed, with an error in a change of 4.1% among films, against a bar of 3.5% and 19% for predicting no change", "least_change_taken_as_resolved": "7%"}, "dielectric constant κ": {"bar": "missed, with an error in a change of 37% (45% among films), against a bar of 15% and 90% for predicting no change", "least_change_taken_as_resolved": "57%"}, "Tauc gap": {"bar": "missed, with an error in a change of 23%, against a bar of 9% and 39% for predicting no change", "least_change_taken_as_resolved": "26%"}, "mean bond length": {"bar": "missed, with an error in a change of 2.7% among films, against a bar of 2% and 22% for predicting no change", "least_change_taken_as_resolved": "4%"}, "mean coordination number": {"bar": "missed, with an error in a change of 13% (15% among films), against a bar of 10% and 69% for predicting no change", "least_change_taken_as_resolved": "17%"}}}, "density_g_per_cm3": {"mean": 7.11, "standard_error": 0.058, "cells": 6}, "youngs_modulus_gpa": {"mean": 144.248, "standard_error": 7.811, "cells": 6}, "refractive_index": {"mean": 1.927, "standard_error": 0.006, "cells": 4}, "static_dielectric_constant": {"mean": 13.937, "standard_error": 0.316, "cells": 4}, "tauc_gap_ev": {"mean": 5.763, "standard_error": 0.028, "cells": 4}, "mean_coordination": {"mean": 5.545, "standard_error": 0.062, "cells": 6}, "mean_bond_length_angstrom": {"mean": 2.014, "standard_error": 0.006, "cells": 6}, "formation_energy_ev_per_atom": {"mean": -3.5, "standard_error": 0.005, "cells": 6}, "reuss_lower_bound_on_youngs_modulus_gpa": 130.428, "neighbours": {"Al": {"O": {"number": 4.41, "median_distance_angstrom": 1.789}}, "Hf": {"O": {"number": 6.367, "median_distance_angstrom": 2.106}}, "Mg": {"O": {"number": 5.125, "median_distance_angstrom": 2.068}}, "O": {"Al": {"number": 0.903, "median_distance_angstrom": 1.789}, "Hf": {"number": 2.005, "median_distance_angstrom": 2.106}, "Mg": {"number": 0.323, "median_distance_angstrom": 2.068}}}, "spectrum": {"note": "Near and below the gap it includes the defect states that so fast a quench leaves.", "photon_energy_ev": [4.8, 5.3, 5.8, 6.3, 6.8, 7.3, 7.8, 8.3, 8.8], "epsilon_2": [0.0, 0.001, 0.047, 0.32, 1.067, 2.21, 3.226, 3.943, 4.23]}, "notes_on_the_results": {"remarks": ["HSE06's highest filled and lowest empty levels at Γ, which may be a defect's, lie 5.68, 5.22, 5.59, 5.61 eV apart in the cells. It puts the six levels on each side of the gap 1.13 eV further apart, on average, than r²SCAN does.", "Tauc's line is fitted to the cells' mean r²SCAN spectrum of independent electrons, raised by that much, where α is 30,000 to 200,000 cm⁻¹. α first reaches 10,000 cm⁻¹ at 5.95 eV and 100,000 cm⁻¹ at 6.60 eV.", "The cells' own indices are 1.930, 1.910, 1.929, 1.938, and those cells' mean density is 7.078 g/cm³."]}, "run_times": ["melt and quench on the learned potential PET-MAD-S 1.6 (with VASP's single points, to correct its pressure), 6 runs (98 to 103 atoms): 6,117 to 13,050 s each on 4 vCPUs (AMD EPYC).", "r²SCAN+rVV10 relaxation in VASP, 6 runs (98 to 103 atoms): 318 to 733 s each on 16 vCPUs (AMD EPYC).", "r²SCAN response to a field in VASP, 4 runs (98 to 103 atoms): 1,250 to 2,098 s each on 16 vCPUs (AMD EPYC).", "r²SCAN+rVV10 force constants in VASP, 4 runs (98 to 103 atoms): 511 to 719 s each on 16 vCPUs (AMD EPYC).", "r²SCAN+rVV10 elastic constants in VASP, 6 runs (98 to 103 atoms): 839 to 1,259 s each on 16 vCPUs (AMD EPYC, Intel Xeon).", "HSE06 levels in VASP, 4 runs (98 to 103 atoms): 166 to 211 s each on 16 vCPUs (AMD EPYC, Intel Xeon).", "r²SCAN optical spectrum in VASP, 4 runs (98 to 103 atoms): 651 to 1,187 s each on 16 vCPUs (AMD EPYC, Intel Xeon)."]}